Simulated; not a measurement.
{"formula": "LaTaO4", "space_group": "Cmc2_1", "property": "point defect", "of": {"defect": "interstitial H"}, "method": {"name": "DD-RSH-CAM supercell at one k-point, with the atoms relaxed from where r²SCAN left them after a search in PBEsol, and corrected for its size, with r²SCAN's changes of energy in a larger supercell of 120 atoms", "program": "VASP 6.6.1, with our DFT code for the band gap and the permittivities, and pydefect 0.10.1 for the correction", "known_error": "Hydrogen's levels were 0.13 eV from measured ones on average in eight semiconductors, though in wide gaps it came out deep where a shallow state is also seen; those tests had no larger supercell and no relaxation in the hybrid."}, "notes": ["Charges from +1 to −1 were calculated, in a supercell of 60 atoms whose images lie 9.5 Å apart. There, at one mean-value k-point, away from Γ, VASP relaxed 23 defect structures with PBEsol, and then, with r²SCAN, the best at each charge that the defect held. A relaxation stops, often at its first step in the second functional, once it is predicted to gain under 4 meV more in the first or 8 meV in the second, and that gain is counted. One that runs out of steps may have up to 50 meV left. The size correction (after Kumagai and Oba) uses a static permittivity of 27 to 67 by axis.", "VASP then relaxed the perfect cell and three of the defect's structures in DD-RSH-CAM, on the same lattice. The perfect cell's atoms moved by up to 0.04 Å, which gained 0.21 eV, and the defect's structures were given the same moves beforehand. The valence-band top is the perfect cell's highest level, moved by r²SCAN's step from its k-point to the true top. The gap of 6.14 eV is DD-RSH-CAM's by our DFT code on r²SCAN's structure, plus the 0.09 eV by which relaxing widened it at the cell's k-point. These values leave out spin–orbit coupling, which narrows the ground state's gap by 0.05 eV. DD-RSH-CAM's share of exact exchange falls from 100% at short range to 21% at long range, which is the inverse of the crystal's electronic permittivity, and is half way between at 0.3 Å. Where a band edge is made of d levels whose shell isn't full, DD-RSH-CAM's gap can be far too wide: by 1 to 3 eV in the monoxides from MnO to NiO (Liu et al., 2020, J. Phys.: Condens. Matter 32, 015502). In our tests it is 0.7 eV too wide in TiO₂, whose shell is empty, and in LiCoO₂, whose cobalt has no moment, it is 6.5 eV where HSE06 gives 4.2.", "Only its likeliest places were calculated, so a lower one may have been missed. Only the nearest neighbours are listed, so longer bonds may be left out.", "The remaining notes are on the crystal's structure and ground state.", "In a wide-gap oxide of Ti, V, Nb, Ta, Mo or W, the gap in r²SCAN is typically 0 to 15% below the measured edge of absorption, by our tests."], "caution": "Some of these results are doubtful; see the notes after them.", "values": {"host_band_gap_eV": 6.14, "stable_charges": [1, -1], "transition_levels": [{"charges": "+1/-1", "above_valence_band_eV": 4.68, "below_conduction_band_eV": 1.46}]}, "structure": {"cell": {"a": 3.952, "b": 14.707, "c": 5.649}, "sites": [["La", "4a", 0, 0.1712, 0], ["Ta", "4a", 0, 0.4148, 0.0473], ["O", "4a", 0, 0.0865, 0.5801], ["O", "4a", 0, 0.301, 0.2536], ["O", "4a", 0, 0.3367, 0.7804], ["O", "4a", 0, 0.4692, 0.3901]], "relaxed_in": "r²SCAN", "starting_structure": "a measured one from the Crystallography Open Database"}, "ground_state": {"method": "r²SCAN", "program": "our DFT code", "energy_above_hull_meV_per_atom": 0, "magnetic_order": "none"}, "notes_on_the_results": {"notes": ["The perfect crystal gains by a distortion that a defect or a carrier set off in another calculation, so it is probably unstable at 0 K, and these numbers are for the undistorted form.", "With r²SCAN, VASP also relaxed the states that are stable or nearly so in a larger supercell, of 120 atoms whose images lie 12.3 Å apart, and corrected them likewise. That changed their energies by 0.00 eV at +1, −0.01 eV at 0 and −0.04 eV at −1. DD-RSH-CAM wasn't run in that cell, and its energies at those charges are given the same changes.", "As the Fermi level rises through the gap, the defect's charge goes from +1 to −1. (+1/−1) lies 4.68 eV above the valence-band top and 1.46 eV below the conduction-band bottom. It takes more than one electron at once (negative U), and there the charge 0 lies 1.45 eV higher by a hydrogen-like estimate.", "Counting from the valence-band top, the study from r²SCAN's energies, in HSE06's gap of 4.9 eV, has (+1/−1) at 3.79 eV. That puts (+1/−1) 1.12 eV below HSE06's conduction-band bottom.", "At a charge of +1, it has 1 O at 1.01 Å. At a charge of −1, it has 1 Ta at 1.83 Å, 1 O at 2.17 Å and 1 La at 2.28 Å.", "The defect's own relaxation in DD-RSH-CAM gained 0.09 eV at +1, 0.04 eV at 0 and 0.05 eV at −1.", "From H₂ gas at 1000 K and 1 bar, whatever else that would form, H⁺ costs −3.04 eV with the Fermi level at the valence-band top.", "Another form of this crystal is 5 meV per atom lower, so this one may be unstable to a distortion that this supercell can't hold."]}, "run_times": {"this_property": ["Our DFT code, r²SCAN DFPT permittivity and Born charges with their ground state (12 atoms, 48 k-points, further k-points of its own for the field's response): 29 s on 4 vCPUs (Intel Xeon 6975P-C).", "Our DFT code, RPA@r²SCAN dielectric matrix at one q-point with its ground state (12 atoms, 6 k-points, 685 empty bands, 150 eV screening cutoff): 25 s on 16 vCPUs (AMD EPYC).", "Our DFT code, DD-RSH-CAM single point (12 atoms, 36 k-points): 30 s on 16 vCPUs (AMD EPYC).", "Our DFT code, DD-RSH-CAM's screened stand-in single point with band energies (12 atoms, 36 k-points, bands at 6 k-points): 62 s on 16 vCPUs (AMD EPYC).", "Our DFT code, HSE06 single point with band energies (12 atoms, 36 k-points, bands at 6 k-points): 65 s on 16 vCPUs (AMD EPYC).", "Our DFT code, r²SCAN single point with band energies (12 atoms, 135 k-points, bands at 4 k-points): 10 s on 4 vCPUs (AMD EPYC).", "Our DFT code, r²SCAN DFPT Γ-point phonons, permittivity and Born charges with their ground state (12 atoms, 48 k-points, further k-points of its own for the field's response): 23 s on 16 vCPUs (AMD EPYC).", "pydefect, finite-size charge corrections, 31 runs: 2 to 3 s each on 4 vCPUs (AMD EPYC), summing to 84 s.", "Its runs, timed or not, include those on the perfect crystal, and the semilocal search for the defect's structures."]}}